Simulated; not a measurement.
{"material": "monolayer PbI₂ on RuAl(110)", "family": "contacts to monolayer semiconductors", "design": {"channel": "PbI2", "contact": "RuAl", "face": null}, "system": "monolayer PbI₂ on RuAl(110)", "channel": "PbI₂", "contact": "RuAl", "contact_structure": "B2", "contact_face": "(110)", "method": "One unstrained sheet on a slab of the contact, relaxed in r²SCAN+rVV10 by our DFT code, with 0.1 eV of Gaussian smearing, from a structure that the learned potential PET-MAD had chosen and relaxed. The Fermi level and the electrostatic potential are from r²SCAN+rVV10 single points in our DFT code. The work of separation is from r²SCAN+rVV10 single points on the whole and its two parts, in our DFT code. The free sheet's HSE06 band edges, from our DFT code, with spin–orbit shifts from HSE06 runs with and without the coupling in our DFT code, are placed by the electrostatic potential at the sheet's innermost atoms. The values are the cells' weighted mean. The check against measurements used spin–orbit shifts from r²SCAN+rVV10 in VASP, and wasn't repeated with the shifts that are used here.", "check_against_measurements": {"summary": "Against published spectra of 18 monolayers on clean conductors (such as those of Bruix et al.), hole barriers were 0.20 eV off (root mean square, and 0.64 at worst), and the change from one channel to another 0.13 eV off, while three monolayer transistors' electron barriers (Xing et al. and Liu et al.) were 0.16 to 0.63 eV under the calculated ones. The change from one contact to another is much less sure: in those spectra it was 0.23 eV off, no better than predicting no change (0.20), and in devices, mostly of thicker flakes that were calculated as one sheet, it was 0.34 eV off against 0.42, a gain that rests on one laboratory's series, with only 5 of 14 large calculated changes measured at half their size or more. One more measured contact gave no result, as its relaxation didn't settle. A later comparison, with one spectrum each of MoSSe, WSSe, PtTe₂, phosphorene, arsenene and PbI₂ (such as that of Sakano et al.), was worse: their hole barriers were 0.38 eV off (0.73 for phosphorene), and a change of channel 0.41 eV, against 0.73 for predicting none. Beyond those, only the dichalcogenides of Mo and W, PtSe₂, InSe and GaSe were compared. The other properties, the metallic compounds and most of the other contacts weren't.", "properties": {"electron barrier": {"bar": "missed, with an error of 0.23 eV in a change of contact in spectra, against 0.20 for predicting no change, though it met the bar in devices and, over all the spectra, for a change of channel", "least_change_taken_as_resolved": "0.45 eV"}, "hole barrier": {"bar": "missed, with an error of 0.23 eV in a change of contact in spectra, against 0.20 for predicting no change, though it met the bar in devices and, over all the spectra, for a change of channel", "least_change_taken_as_resolved": "0.45 eV"}}, "failed": {"a barrier's change between two contacts, against spectra": "an error in a change of 0.23 eV, against a bar of 0.40 and 0.20 for predicting no change, though it beat that against devices"}}, "limits": "This is an ideal, clean and static contact to an undoped sheet, unlike a metal that is evaporated straight onto one. The free sheet's edges are moved rigidly, which leaves out the contact's screening of the gap and the mixing of their states. Barriers read from transistors can be far lower. Only pure Fe, Co and Ni have spin, and no charge density wave is looked for, though a contact's free top layer can relax into one. The sheet can shift one thin slab's work function by up to about 0.3 eV.", "caution": "Some of these results are doubtful; see the notes after them.", "definitions": "The electron barrier is the sheet's conduction edge less the Fermi level, and the hole barrier the Fermi level less its valence edge. The spacing is between the two facing planes of atoms. The work of separation parts the two without letting either relax.", "free_sheet": {"structure": "1T", "lattice_A": [4.556, 4.556], "ionisation_energy_eV": 6.732, "electron_affinity_eV": 4.278}, "values": {"electron_barrier_eV": 0.38, "hole_barrier_eV": 2.074, "work_function_of_slab_underside_eV": 4.816, "vacuum_level_change_on_adding_sheet_eV": -0.26, "rigid_work_of_separation_J_per_m2": 1.069, "spacing_between_outer_planes_A": 2.629}, "cells": [{"contact_thickness": "5 planes", "contact_strains": [0.0227, 0.0021], "area_A2": 179.74, "weight": 0.5, "values": {"electron_barrier_eV": 0.38, "hole_barrier_eV": 2.074, "work_function_of_slab_underside_eV": 4.824, "vacuum_level_change_on_adding_sheet_eV": -0.267, "rigid_work_of_separation_J_per_m2": 1.071, "spacing_between_outer_planes_A": 2.625}, "largest_force_eV_per_A": 0.032, "structure_from_learned_potential": {"cell_A": [[-9.111, 0.0, 0.0], [-2.278, -19.727, 0.0], [0.0, 0.0, 29.225]], "symbols": ["I", "Pb", "I", "I", "Pb", "I", "I", "Pb", "I", "I", "Pb", "I", "I", "Pb", "I", "I", "Pb", "I", "I", "Pb", "I", "I", "Pb", "I", "I", "Pb", "I", "I", "Pb", "I", "Ru", "Ru", "Ru", "Ru", "Ru", "Ru", "Ru", "Ru", "Ru", "Ru", "Ru", "Ru", "Ru", "Ru", "Al", "Al", "Al", "Al", "Al", "Al", "Al", "Al", "Al", "Al", "Al", "Al", "Al", "Al", "Ru", "Ru", "Ru", "Ru", "Ru", "Ru", "Ru", "Ru", "Ru", "Ru", "Ru", "Ru", "Ru", "Ru", "Al", "Al", "Al", "Al", "Al", "Al", "Al", "Al", "Al", "Al", "Al", "Al", "Al", "Al", "Ru", "Ru", "Ru", "Ru", "Ru", "Ru", "Ru", "Ru", "Ru", "Ru", "Ru", "Ru", "Ru", "Ru", "Al", "Al", "Al", "Al", "Al", "Al", "Al", "Al", "Al", "Al", "Al", "Al", "Al", "Al", "Ru", "Ru", "Ru", "Ru", "Ru", "Ru", "Ru", "Ru", "Ru", "Ru", "Ru", "Ru", "Ru", "Ru", "Al", "Al", "Al", "Al", "Al", "Al", "Al", "Al", "Al", "Al", "Al", "Al", "Al", "Al", "Ru", "Ru", "Ru", "Ru", "Ru", "Ru", "Ru", "Ru", "Ru", "Ru", "Ru", "Ru", "Ru", "Ru", "Al", "Al", "Al", "Al", "Al", "Al", "Al", "Al", "Al", "Al", "Al", "Al", "Al", "Al"], "positions_A": [[-17.086, -26.977, 21.787], [-16.751, -24.171, 20.06], [-14.213, -25.643, 17.792], [-12.427, -26.975, 21.65], [-12.28, -23.71, 20.158], [-9.871, -25.691, 18.103], [-14.622, -23.511, 22.224], [-17.271, -20.776, 20.143], [-15.037, -21.783, 18.03], [-19.495, -19.02, 21.758], [-18.59, -16.564, 19.958], [-16.4, -18.179, 18.13], [-9.895, -23.25, 22.084], [-12.862, -20.46, 20.068], [-10.39, -21.863, 18.056], [-15.075, -19.361, 22.136], [-13.887, -17.382, 19.958], [-11.522, -18.014, 17.673], [-16.113, -15.191, 21.498], [-15.559, -12.674, 19.72], [-13.313, -14.286, 18.092], [-11.605, -15.103, 21.748], [-11.017, -12.663, 19.826], [-8.721, -14.067, 17.747], [-13.208, -11.184, 21.5], [-12.518, -8.42, 19.9], [-10.301, -9.934, 18.069], [-8.662, -11.326, 21.649], [-7.96, -8.578, 19.936], [-5.596, -9.829, 17.746], [-8.142, -2.756, 15.425], [-4.043, -1.466, 15.419], [-0.017, 0.061, 15.388], [-7.166, -5.654, 15.436], [-3.072, -4.28, 15.401], [-6.177, -8.518, 15.396], [-2.125, -6.997, 15.38], [-9.27, -12.731, 15.401], [-5.222, -11.233, 15.404], [-1.144, -9.86, 15.424], [-8.3, -15.44, 15.391], [-4.226, -14.098, 15.438], [-7.308, -18.308, 15.457], [-3.256, -16.946, 15.371], [-1.53, -2.111, 15.244], [-6.551, -0.684, 15.262], [-4.85, -19.054, 15.246], [-0.52, -4.892, 15.248], [-5.64, -3.551, 15.269], [-8.716, -7.763, 15.27], [-4.714, -6.381, 15.245], [-2.694, -11.983, 15.279], [-7.794, -10.61, 15.244], [-3.607, -9.129, 15.231], [-10.875, -14.823, 15.232], [-6.686, -13.348, 15.238], [-9.76, -17.569, 15.236], [-5.777, -16.201, 15.27], [-1.058, -3.523, 13.232], [-6.101, -2.114, 13.232], [-2.034, -0.704, 13.232], [-9.193, -6.341, 13.232], [-5.125, -4.932, 13.232], [-8.217, -9.159, 13.232], [-4.149, -7.75, 13.232], [-2.196, -13.386, 13.232], [-7.24, -11.977, 13.232], [-3.173, -10.568, 13.232], [-10.332, -16.204, 13.232], [-6.264, -14.795, 13.232], [-9.356, -19.022, 13.232], [-5.288, -17.613, 13.232], [-3.58, -2.818, 13.285], [-8.623, -1.409, 13.285], [-4.556, 0.0, 13.285], [-2.603, -5.636, 13.285], [-7.647, -4.227, 13.285], [-1.627, -8.454, 13.285], [-6.671, -7.045, 13.285], [-4.718, -12.682, 13.285], [-9.762, -11.272, 13.285], [-5.695, -9.863, 13.285], [-3.742, -15.5, 13.285], [-8.786, -14.091, 13.285], [-2.766, -18.318, 13.285], [-7.81, -16.909, 13.285], [-3.091, -4.227, 11.164], [-8.135, -2.818, 11.164], [-4.068, -1.409, 11.164], [-2.115, -7.045, 11.164], [-7.159, -5.636, 11.164], [-1.139, -9.863, 11.164], [-6.183, -8.454, 11.164], [-4.23, -14.091, 11.164], [-9.274, -12.682, 11.164], [-5.206, -11.272, 11.164], [-3.254, -16.909, 11.164], [-8.298, -15.5, 11.164], [-2.278, -19.727, 11.164], [-7.322, -18.318, 11.164], [-5.613, -3.523, 11.157], [-1.546, -2.114, 11.157], [-6.59, -0.704, 11.157], [-4.637, -6.341, 11.157], [-0.57, -4.932, 11.157], [-3.661, -9.159, 11.157], [-8.705, -7.75, 11.157], [-6.752, -13.386, 11.157], [-2.685, -11.977, 11.157], [-7.728, -10.568, 11.157], [-5.776, -16.204, 11.157], [-10.82, -14.795, 11.157], [-4.8, -19.022, 11.157], [-9.844, -17.613, 11.157], [-5.125, -4.932, 9.081], [-1.058, -3.523, 9.081], [-6.101, -2.114, 9.081], [-4.149, -7.75, 9.081], [-9.193, -6.341, 9.081], [-3.173, -10.568, 9.081], [-8.217, -9.159, 9.081], [-6.264, -14.795, 9.081], [-2.196, -13.386, 9.081], [-7.24, -11.977, 9.081], [-5.288, -17.613, 9.081], [-10.332, -16.204, 9.081], [-2.034, -0.704, 9.081], [-9.356, -19.022, 9.081], [-7.647, -4.227, 9.063], [-3.58, -2.818, 9.063], [-8.623, -1.409, 9.063], [-6.671, -7.045, 9.063], [-2.603, -5.636, 9.063], [-5.695, -9.863, 9.063], [-1.627, -8.454, 9.063], [-8.786, -14.091, 9.063], [-4.718, -12.682, 9.063], [-9.762, -11.272, 9.063], [-7.81, -16.909, 9.063], [-3.742, -15.5, 9.063], [-6.834, -19.727, 9.063], [-2.766, -18.318, 9.063], [-7.159, -5.636, 7.0], [-3.091, -4.227, 7.0], [-8.135, -2.818, 7.0], [-6.183, -8.454, 7.0], [-2.115, -7.045, 7.0], [-5.206, -11.272, 7.0], [-1.139, -9.863, 7.0], [-8.298, -15.5, 7.0], [-4.23, -14.091, 7.0], [-9.274, -12.682, 7.0], [-7.322, -18.318, 7.0], [-3.254, -16.909, 7.0], [-4.068, -1.409, 7.0], [-2.278, -19.727, 7.0], [-0.57, -4.932, 7.015], [-5.613, -3.523, 7.015], [-1.546, -2.114, 7.015], [-8.705, -7.75, 7.015], [-4.637, -6.341, 7.015], [-7.728, -10.568, 7.015], [-3.661, -9.159, 7.015], [-1.708, -14.795, 7.015], [-6.752, -13.386, 7.015], [-2.685, -11.977, 7.015], [-9.844, -17.613, 7.015], [-5.776, -16.204, 7.015], [-6.59, -0.704, 7.015], [-4.8, -19.022, 7.015]]}, "structure_after_dft": {"cell_A": [[-9.111, 0.0, 0.0], [-2.278, -19.727, 0.0], [0.0, 0.0, 29.225]], "symbols": ["I", "Pb", "I", "I", "Pb", "I", "I", "Pb", "I", "I", "Pb", "I", "I", "Pb", "I", "I", "Pb", "I", "I", "Pb", "I", "I", "Pb", "I", "I", "Pb", "I", "I", "Pb", "I", "Ru", "Ru", "Ru", "Ru", "Ru", "Ru", "Ru", "Ru", "Ru", "Ru", "Ru", "Ru", "Ru", "Ru", "Al", "Al", "Al", "Al", "Al", "Al", "Al", "Al", "Al", "Al", "Al", "Al", "Al", "Al", "Ru", "Ru", "Ru", "Ru", "Ru", "Ru", "Ru", "Ru", "Ru", "Ru", "Ru", "Ru", "Ru", "Ru", "Al", "Al", "Al", "Al", "Al", "Al", "Al", "Al", "Al", "Al", "Al", "Al", "Al", "Al", "Ru", "Ru", "Ru", "Ru", "Ru", "Ru", "Ru", "Ru", "Ru", "Ru", "Ru", "Ru", "Ru", "Ru", "Al", "Al", "Al", "Al", "Al", "Al", "Al", "Al", "Al", "Al", "Al", "Al", "Al", "Al", "Ru", "Ru", "Ru", "Ru", "Ru", "Ru", "Ru", "Ru", "Ru", "Ru", "Ru", "Ru", "Ru", "Ru", "Al", "Al", "Al", "Al", "Al", "Al", "Al", "Al", "Al", "Al", "Al", "Al", "Al", "Al", "Ru", "Ru", "Ru", "Ru", "Ru", "Ru", "Ru", "Ru", "Ru", "Ru", "Ru", "Ru", "Ru", "Ru", "Al", "Al", "Al", "Al", "Al", "Al", "Al", "Al", "Al", "Al", "Al", "Al", "Al", "Al"], "positions_A": [[-16.968, -26.866, 21.571], [-16.958, -24.4, 19.498], [-14.218, -25.858, 17.871], [-12.377, -26.844, 21.629], [-12.275, -23.337, 19.92], [-10.182, -25.855, 18.048], [-14.901, -23.289, 21.774], [-16.869, -20.794, 20.416], [-14.876, -21.83, 17.968], [-19.317, -19.105, 21.669], [-18.639, -16.606, 19.864], [-16.433, -18.269, 18.194], [-9.795, -23.241, 21.808], [-12.836, -20.205, 20.097], [-9.993, -21.929, 18.05], [-14.991, -19.137, 22.355], [-13.941, -17.193, 19.935], [-11.552, -18.072, 17.668], [-16.19, -15.11, 21.439], [-15.703, -12.634, 19.595], [-13.381, -14.266, 18.095], [-11.76, -15.285, 21.764], [-11.141, -12.76, 19.938], [-8.857, -14.113, 17.734], [-13.408, -11.32, 21.521], [-12.334, -8.517, 19.877], [-10.183, -10.111, 18.088], [-8.787, -11.369, 21.727], [-7.977, -8.667, 20.036], [-5.583, -9.766, 17.759], [-8.129, -2.746, 15.406], [-4.036, -1.491, 15.375], [-0.001, 0.047, 15.379], [-7.172, -5.692, 15.419], [-3.083, -4.251, 15.399], [-6.177, -8.516, 15.369], [-2.144, -6.972, 15.356], [-9.265, -12.74, 15.375], [-5.222, -11.216, 15.391], [-1.142, -9.881, 15.406], [-8.297, -15.439, 15.364], [-4.229, -14.091, 15.404], [-7.302, -18.306, 15.436], [-3.249, -16.952, 15.362], [-1.501, -2.099, 15.25], [-6.529, -0.678, 15.268], [-4.84, -19.055, 15.25], [-0.52, -4.876, 15.254], [-5.657, -3.567, 15.274], [-8.746, -7.778, 15.266], [-4.71, -6.369, 15.254], [-2.697, -11.983, 15.284], [-7.784, -10.606, 15.245], [-3.599, -9.126, 15.238], [-10.875, -14.827, 15.234], [-6.692, -13.344, 15.243], [-9.758, -17.571, 15.239], [-5.776, -16.201, 15.281], [-1.058, -3.523, 13.225], [-6.101, -2.114, 13.225], [-2.034, -0.704, 13.225], [-9.193, -6.341, 13.225], [-5.125, -4.932, 13.225], [-8.217, -9.159, 13.225], [-4.149, -7.75, 13.225], [-2.196, -13.386, 13.225], [-7.24, -11.977, 13.225], [-3.173, -10.568, 13.225], [-10.332, -16.204, 13.225], [-6.264, -14.795, 13.225], [-9.356, -19.022, 13.225], [-5.288, -17.613, 13.225], [-3.58, -2.818, 13.293], [-8.623, -1.409, 13.293], [-4.556, 0.0, 13.293], [-2.603, -5.636, 13.293], [-7.647, -4.227, 13.293], [-1.627, -8.454, 13.293], [-6.671, -7.045, 13.293], [-4.718, -12.682, 13.293], [-9.762, -11.272, 13.293], [-5.695, -9.863, 13.293], [-3.742, -15.5, 13.293], [-8.786, -14.091, 13.293], [-2.766, -18.318, 13.293], [-7.81, -16.909, 13.293], [-3.091, -4.227, 11.182], [-8.135, -2.818, 11.182], [-4.068, -1.409, 11.182], [-2.115, -7.045, 11.182], [-7.159, -5.636, 11.182], [-1.139, -9.863, 11.182], [-6.183, -8.454, 11.182], [-4.23, -14.091, 11.182], [-9.274, -12.682, 11.182], [-5.206, -11.272, 11.182], [-3.254, -16.909, 11.182], [-8.298, -15.5, 11.182], [-2.278, -19.727, 11.182], [-7.322, -18.318, 11.182], [-5.613, -3.523, 11.159], [-1.546, -2.114, 11.159], [-6.59, -0.704, 11.159], [-4.637, -6.341, 11.159], [-0.57, -4.932, 11.159], [-3.661, -9.159, 11.159], [-8.705, -7.75, 11.159], [-6.752, -13.386, 11.159], [-2.685, -11.977, 11.159], [-7.728, -10.568, 11.159], [-5.776, -16.204, 11.159], [-10.82, -14.795, 11.159], [-4.8, -19.022, 11.159], [-9.844, -17.613, 11.159], [-5.125, -4.932, 9.095], [-1.058, -3.523, 9.095], [-6.101, -2.114, 9.095], [-4.149, -7.75, 9.095], [-9.193, -6.341, 9.095], [-3.173, -10.568, 9.095], [-8.217, -9.159, 9.095], [-6.264, -14.795, 9.095], [-2.196, -13.386, 9.095], [-7.24, -11.977, 9.095], [-5.288, -17.613, 9.095], [-10.332, -16.204, 9.095], [-2.034, -0.704, 9.095], [-9.356, -19.022, 9.095], [-7.647, -4.227, 9.094], [-3.58, -2.818, 9.094], [-8.623, -1.409, 9.094], [-6.671, -7.045, 9.094], [-2.603, -5.636, 9.094], [-5.695, -9.863, 9.094], [-1.627, -8.454, 9.094], [-8.786, -14.091, 9.094], [-4.718, -12.682, 9.094], [-9.762, -11.272, 9.094], [-7.81, -16.909, 9.094], [-3.742, -15.5, 9.094], [-6.834, -19.727, 9.094], [-2.766, -18.318, 9.094], [-7.159, -5.636, 7.016], [-3.091, -4.227, 7.016], [-8.135, -2.818, 7.016], [-6.183, -8.454, 7.016], [-2.115, -7.045, 7.016], [-5.206, -11.272, 7.016], [-1.139, -9.863, 7.016], [-8.298, -15.5, 7.016], [-4.23, -14.091, 7.016], [-9.274, -12.682, 7.016], [-7.322, -18.318, 7.016], [-3.254, -16.909, 7.016], [-4.068, -1.409, 7.016], [-2.278, -19.727, 7.016], [-0.57, -4.932, 7.03], [-5.613, -3.523, 7.03], [-1.546, -2.114, 7.03], [-8.705, -7.75, 7.03], [-4.637, -6.341, 7.03], [-7.728, -10.568, 7.03], [-3.661, -9.159, 7.03], [-1.708, -14.795, 7.03], [-6.752, -13.386, 7.03], [-2.685, -11.977, 7.03], [-9.844, -17.613, 7.03], [-5.776, -16.204, 7.03], [-6.59, -0.704, 7.03], [-4.8, -19.022, 7.03]]}}, {"contact_thickness": "6 planes", "contact_strains": [0.0227, 0.0021], "area_A2": 179.74, "weight": 0.5, "values": {"electron_barrier_eV": 0.379, "hole_barrier_eV": 2.075, "work_function_of_slab_underside_eV": 4.807, "vacuum_level_change_on_adding_sheet_eV": -0.252, "rigid_work_of_separation_J_per_m2": 1.068, "spacing_between_outer_planes_A": 2.633}, "largest_force_eV_per_A": 0.037, "structure_from_learned_potential": {"cell_A": [[-9.111, 0.0, 0.0], [-2.278, -19.727, 0.0], [0.0, 0.0, 31.358]], "symbols": ["I", "Pb", "I", "I", "Pb", "I", "I", "Pb", "I", "I", "Pb", "I", "I", "Pb", "I", "I", "Pb", "I", "I", "Pb", "I", "I", "Pb", "I", "I", "Pb", "I", "I", "Pb", "I", "Ru", "Ru", "Ru", "Ru", "Ru", "Ru", "Ru", "Ru", "Ru", "Ru", "Ru", "Ru", "Ru", "Ru", "Al", "Al", "Al", "Al", "Al", "Al", "Al", "Al", "Al", "Al", "Al", "Al", "Al", "Al", "Ru", "Ru", "Ru", "Ru", "Ru", "Ru", "Ru", "Ru", "Ru", "Ru", "Ru", "Ru", "Ru", "Ru", "Al", "Al", "Al", "Al", "Al", "Al", "Al", "Al", "Al", "Al", "Al", "Al", "Al", "Al", "Ru", "Ru", "Ru", "Ru", "Ru", "Ru", "Ru", "Ru", "Ru", "Ru", "Ru", "Ru", "Ru", "Ru", "Al", "Al", "Al", "Al", "Al", "Al", "Al", "Al", "Al", "Al", "Al", "Al", "Al", "Al", "Ru", "Ru", "Ru", "Ru", "Ru", "Ru", "Ru", "Ru", "Ru", "Ru", "Ru", "Ru", "Ru", "Ru", "Al", "Al", "Al", "Al", "Al", "Al", "Al", "Al", "Al", "Al", "Al", "Al", "Al", "Al", "Ru", "Ru", "Ru", "Ru", "Ru", "Ru", "Ru", "Ru", "Ru", "Ru", "Ru", "Ru", "Ru", "Ru", "Al", "Al", "Al", "Al", "Al", "Al", "Al", "Al", "Al", "Al", "Al", "Al", "Al", "Al", "Ru", "Ru", "Ru", "Ru", "Ru", "Ru", "Ru", "Ru", "Ru", "Ru", "Ru", "Ru", "Ru", "Ru", "Al", "Al", "Al", "Al", "Al", "Al", "Al", "Al", "Al", "Al", "Al", "Al", "Al", "Al"], "positions_A": [[-14.426, -21.354, 23.733], [-14.211, -18.064, 22.284], [-11.792, -20.049, 20.207], [-9.959, -21.353, 23.905], [-9.528, -18.553, 22.16], [-6.991, -19.96, 19.88], [-11.806, -17.587, 24.184], [-14.822, -14.827, 22.173], [-12.359, -16.227, 20.153], [-17.03, -13.75, 24.239], [-15.85, -11.748, 22.073], [-13.502, -12.387, 19.774], [-7.445, -17.895, 24.358], [-10.133, -15.17, 22.253], [-7.883, -16.138, 20.136], [-12.323, -13.352, 23.844], [-11.449, -10.912, 22.024], [-9.247, -12.541, 20.235], [-13.562, -9.443, 23.844], [-12.959, -7.012, 21.916], [-10.626, -8.4, 19.841], [-8.979, -9.586, 23.61], [-8.373, -7.057, 21.862], [-6.143, -8.654, 20.191], [-10.601, -5.688, 23.744], [-9.94, -2.932, 22.033], [-7.602, -4.227, 19.85], [-6.015, -5.505, 23.594], [-5.414, -2.749, 21.96], [-3.163, -4.281, 20.166], [-8.128, -2.881, 17.496], [-4.079, -1.364, 17.48], [-0.006, -0.018, 17.536], [-7.171, -5.596, 17.5], [-3.097, -4.223, 17.52], [-6.18, -8.462, 17.537], [-2.112, -7.094, 17.5], [-9.262, -12.672, 17.556], [-5.208, -11.309, 17.47], [-1.145, -9.805, 17.491], [-8.272, -15.556, 17.519], [-4.247, -14.031, 17.487], [-7.302, -18.376, 17.503], [-3.26, -16.848, 17.522], [-1.557, -2.125, 17.365], [-6.664, -0.744, 17.34], [-4.748, -18.983, 17.342], [-0.635, -4.972, 17.337], [-5.562, -3.492, 17.328], [-8.638, -7.71, 17.332], [-4.646, -6.347, 17.374], [-2.604, -11.934, 17.331], [-7.731, -10.565, 17.365], [-3.715, -9.186, 17.329], [-10.78, -14.776, 17.357], [-6.803, -13.418, 17.341], [-9.867, -17.642, 17.364], [-5.761, -16.204, 17.34], [-1.058, -3.523, 15.326], [-6.101, -2.114, 15.326], [-2.034, -0.704, 15.326], [-9.193, -6.341, 15.326], [-5.125, -4.932, 15.326], [-8.217, -9.159, 15.326], [-4.149, -7.75, 15.326], [-2.196, -13.386, 15.326], [-7.24, -11.977, 15.326], [-3.173, -10.568, 15.326], [-10.332, -16.204, 15.326], [-6.264, -14.795, 15.326], [-9.356, -19.022, 15.326], [-5.288, -17.613, 15.326], [-3.58, -2.818, 15.389], [-8.623, -1.409, 15.389], [-4.556, 0.0, 15.389], [-2.603, -5.636, 15.389], [-7.647, -4.227, 15.389], [-1.627, -8.454, 15.389], [-6.671, -7.045, 15.389], [-4.718, -12.682, 15.389], [-9.762, -11.272, 15.389], [-5.695, -9.863, 15.389], [-3.742, -15.5, 15.389], [-8.786, -14.091, 15.389], [-2.766, -18.318, 15.389], [-7.81, -16.909, 15.389], [-3.091, -4.227, 13.276], [-8.135, -2.818, 13.276], [-4.068, -1.409, 13.276], [-2.115, -7.045, 13.276], [-7.159, -5.636, 13.276], [-1.139, -9.863, 13.276], [-6.183, -8.454, 13.276], [-4.23, -14.091, 13.276], [-9.274, -12.682, 13.276], [-5.206, -11.272, 13.276], [-3.254, -16.909, 13.276], [-8.298, -15.5, 13.276], [-2.278, -19.727, 13.276], [-7.322, -18.318, 13.276], [-5.613, -3.523, 13.242], [-1.546, -2.114, 13.242], [-6.59, -0.704, 13.242], [-4.637, -6.341, 13.242], [-0.57, -4.932, 13.242], [-3.661, -9.159, 13.242], [-8.705, -7.75, 13.242], [-6.752, -13.386, 13.242], [-2.685, -11.977, 13.242], [-7.728, -10.568, 13.242], [-5.776, -16.204, 13.242], [-10.82, -14.795, 13.242], [-4.8, -19.022, 13.242], [-9.844, -17.613, 13.242], [-5.125, -4.932, 11.149], [-1.058, -3.523, 11.149], [-6.101, -2.114, 11.149], [-4.149, -7.75, 11.149], [-9.193, -6.341, 11.149], [-3.173, -10.568, 11.149], [-8.217, -9.159, 11.149], [-6.264, -14.795, 11.149], [-2.196, -13.386, 11.149], [-7.24, -11.977, 11.149], [-5.288, -17.613, 11.149], [-10.332, -16.204, 11.149], [-2.034, -0.704, 11.149], [-9.356, -19.022, 11.149], [-7.647, -4.227, 11.185], [-3.58, -2.818, 11.185], [-8.623, -1.409, 11.185], [-6.671, -7.045, 11.185], [-2.603, -5.636, 11.185], [-5.695, -9.863, 11.185], [-1.627, -8.454, 11.185], [-8.786, -14.091, 11.185], [-4.718, -12.682, 11.185], [-9.762, -11.272, 11.185], [-7.81, -16.909, 11.185], [-3.742, -15.5, 11.185], [-6.834, -19.727, 11.185], [-2.766, -18.318, 11.185], [-7.159, -5.636, 9.096], [-3.091, -4.227, 9.096], [-8.135, -2.818, 9.096], [-6.183, -8.454, 9.096], [-2.115, -7.045, 9.096], [-5.206, -11.272, 9.096], [-1.139, -9.863, 9.096], [-8.298, -15.5, 9.096], [-4.23, -14.091, 9.096], [-9.274, -12.682, 9.096], [-7.322, -18.318, 9.096], [-3.254, -16.909, 9.096], [-4.068, -1.409, 9.096], [-2.278, -19.727, 9.096], [-0.57, -4.932, 9.054], [-5.613, -3.523, 9.054], [-1.546, -2.114, 9.054], [-8.705, -7.75, 9.054], [-4.637, -6.341, 9.054], [-7.728, -10.568, 9.054], [-3.661, -9.159, 9.054], [-1.708, -14.795, 9.054], [-6.752, -13.386, 9.054], [-2.685, -11.977, 9.054], [-9.844, -17.613, 9.054], [-5.776, -16.204, 9.054], [-6.59, -0.704, 9.054], [-4.8, -19.022, 9.054], [-9.193, -6.341, 7.0], [-5.125, -4.932, 7.0], [-1.058, -3.523, 7.0], [-8.217, -9.159, 7.0], [-4.149, -7.75, 7.0], [-7.24, -11.977, 7.0], [-3.173, -10.568, 7.0], [-10.332, -16.204, 7.0], [-6.264, -14.795, 7.0], [-2.196, -13.386, 7.0], [-9.356, -19.022, 7.0], [-5.288, -17.613, 7.0], [-6.101, -2.114, 7.0], [-2.034, -0.704, 7.0], [-2.603, -5.636, 7.027], [-7.647, -4.227, 7.027], [-3.58, -2.818, 7.027], [-1.627, -8.454, 7.027], [-6.671, -7.045, 7.027], [-9.762, -11.272, 7.027], [-5.695, -9.863, 7.027], [-3.742, -15.5, 7.027], [-8.786, -14.091, 7.027], [-4.718, -12.682, 7.027], [-2.766, -18.318, 7.027], [-7.81, -16.909, 7.027], [-8.623, -1.409, 7.027], [-6.834, -19.727, 7.027]]}, "structure_after_dft": {"cell_A": [[-9.111, 0.0, 0.0], [-2.278, -19.727, 0.0], [0.0, 0.0, 31.358]], "symbols": ["I", "Pb", "I", "I", "Pb", "I", "I", "Pb", "I", "I", "Pb", "I", "I", "Pb", "I", "I", "Pb", "I", "I", "Pb", "I", "I", "Pb", "I", "I", "Pb", "I", "I", "Pb", "I", "Ru", "Ru", "Ru", "Ru", "Ru", "Ru", "Ru", "Ru", "Ru", "Ru", "Ru", "Ru", "Ru", "Ru", "Al", "Al", "Al", "Al", "Al", "Al", "Al", "Al", "Al", "Al", "Al", "Al", "Al", "Al", "Ru", "Ru", "Ru", "Ru", "Ru", "Ru", "Ru", "Ru", "Ru", "Ru", "Ru", "Ru", "Ru", "Ru", "Al", "Al", "Al", "Al", "Al", "Al", "Al", "Al", "Al", "Al", "Al", "Al", "Al", "Al", "Ru", "Ru", "Ru", "Ru", "Ru", "Ru", "Ru", "Ru", "Ru", "Ru", "Ru", "Ru", "Ru", "Ru", "Al", "Al", "Al", "Al", "Al", "Al", "Al", "Al", "Al", "Al", "Al", "Al", "Al", "Al", "Ru", "Ru", "Ru", "Ru", "Ru", "Ru", "Ru", "Ru", "Ru", "Ru", "Ru", "Ru", "Ru", "Ru", "Al", "Al", "Al", "Al", "Al", "Al", "Al", "Al", "Al", "Al", "Al", "Al", "Al", "Al", "Ru", "Ru", "Ru", "Ru", "Ru", "Ru", "Ru", "Ru", "Ru", "Ru", "Ru", "Ru", "Ru", "Ru", "Al", "Al", "Al", "Al", "Al", "Al", "Al", "Al", "Al", "Al", "Al", "Al", "Al", "Al", "Ru", "Ru", "Ru", "Ru", "Ru", "Ru", "Ru", "Ru", "Ru", "Ru", "Ru", "Ru", "Ru", "Ru", "Al", "Al", "Al", "Al", "Al", "Al", "Al", "Al", "Al", "Al", "Al", "Al", "Al", "Al"], "positions_A": [[-14.37, -21.321, 23.743], [-14.222, -17.849, 22.153], [-11.977, -20.152, 20.186], [-9.895, -21.301, 23.808], [-9.681, -18.733, 21.929], [-7.018, -20.062, 19.926], [-11.716, -17.508, 24.002], [-14.843, -14.726, 22.095], [-12.116, -16.217, 20.147], [-16.944, -13.663, 24.34], [-15.827, -11.686, 21.994], [-13.42, -12.318, 19.781], [-7.585, -17.847, 24.092], [-9.944, -14.936, 22.299], [-7.899, -16.196, 20.126], [-12.335, -13.392, 23.806], [-11.514, -10.866, 22.082], [-9.283, -12.497, 20.262], [-13.688, -9.504, 23.913], [-13.07, -7.066, 22.008], [-10.766, -8.454, 19.853], [-8.945, -9.524, 23.582], [-8.493, -7.052, 21.752], [-6.185, -8.64, 20.199], [-10.688, -5.742, 23.794], [-9.936, -3.017, 22.081], [-7.567, -4.175, 19.859], [-6.159, -5.548, 23.599], [-5.267, -2.798, 21.923], [-3.098, -4.403, 20.186], [-8.126, -2.884, 17.471], [-4.087, -1.34, 17.449], [-0.013, -0.05, 17.517], [-7.175, -5.575, 17.477], [-3.096, -4.234, 17.505], [-6.179, -8.454, 17.508], [-2.103, -7.108, 17.471], [-9.255, -12.665, 17.532], [-5.202, -11.326, 17.446], [-1.135, -9.793, 17.463], [-8.27, -15.583, 17.489], [-4.244, -14.044, 17.474], [-7.304, -18.37, 17.495], [-3.258, -16.821, 17.497], [-1.575, -2.137, 17.366], [-6.664, -0.74, 17.346], [-4.739, -18.964, 17.35], [-0.634, -4.971, 17.343], [-5.554, -3.487, 17.335], [-8.634, -7.705, 17.341], [-4.647, -6.344, 17.379], [-2.592, -11.932, 17.332], [-7.721, -10.564, 17.376], [-3.718, -9.192, 17.329], [-10.754, -14.767, 17.365], [-6.8, -13.425, 17.358], [-9.888, -17.652, 17.372], [-5.756, -16.199, 17.35], [-1.058, -3.523, 15.326], [-6.101, -2.114, 15.326], [-2.034, -0.704, 15.326], [-9.193, -6.341, 15.326], [-5.125, -4.932, 15.326], [-8.217, -9.159, 15.326], [-4.149, -7.75, 15.326], [-2.196, -13.386, 15.326], [-7.24, -11.977, 15.326], [-3.173, -10.568, 15.326], [-10.332, -16.204, 15.326], [-6.264, -14.795, 15.326], [-9.356, -19.022, 15.326], [-5.288, -17.613, 15.326], [-3.58, -2.818, 15.383], [-8.623, -1.409, 15.383], [-4.556, 0.0, 15.383], [-2.603, -5.636, 15.383], [-7.647, -4.227, 15.383], [-1.627, -8.454, 15.383], [-6.671, -7.045, 15.383], [-4.718, -12.682, 15.383], [-9.762, -11.272, 15.383], [-5.695, -9.863, 15.383], [-3.742, -15.5, 15.383], [-8.786, -14.091, 15.383], [-2.766, -18.318, 15.383], [-7.81, -16.909, 15.383], [-3.091, -4.227, 13.274], [-8.135, -2.818, 13.274], [-4.068, -1.409, 13.274], [-2.115, -7.045, 13.274], [-7.159, -5.636, 13.274], [-1.139, -9.863, 13.274], [-6.183, -8.454, 13.274], [-4.23, -14.091, 13.274], [-9.274, -12.682, 13.274], [-5.206, -11.272, 13.274], [-3.254, -16.909, 13.274], [-8.298, -15.5, 13.274], [-2.278, -19.727, 13.274], [-7.322, -18.318, 13.274], [-5.613, -3.523, 13.253], [-1.546, -2.114, 13.253], [-6.59, -0.704, 13.253], [-4.637, -6.341, 13.253], [-0.57, -4.932, 13.253], [-3.661, -9.159, 13.253], [-8.705, -7.75, 13.253], [-6.752, -13.386, 13.253], [-2.685, -11.977, 13.253], [-7.728, -10.568, 13.253], [-5.776, -16.204, 13.253], [-10.82, -14.795, 13.253], [-4.8, -19.022, 13.253], [-9.844, -17.613, 13.253], [-5.125, -4.932, 11.164], [-1.058, -3.523, 11.164], [-6.101, -2.114, 11.164], [-4.149, -7.75, 11.164], [-9.193, -6.341, 11.164], [-3.173, -10.568, 11.164], [-8.217, -9.159, 11.164], [-6.264, -14.795, 11.164], [-2.196, -13.386, 11.164], [-7.24, -11.977, 11.164], [-5.288, -17.613, 11.164], [-10.332, -16.204, 11.164], [-2.034, -0.704, 11.164], [-9.356, -19.022, 11.164], [-7.647, -4.227, 11.182], [-3.58, -2.818, 11.182], [-8.623, -1.409, 11.182], [-6.671, -7.045, 11.182], [-2.603, -5.636, 11.182], [-5.695, -9.863, 11.182], [-1.627, -8.454, 11.182], [-8.786, -14.091, 11.182], [-4.718, -12.682, 11.182], [-9.762, -11.272, 11.182], [-7.81, -16.909, 11.182], [-3.742, -15.5, 11.182], [-6.834, -19.727, 11.182], [-2.766, -18.318, 11.182], [-7.159, -5.636, 9.102], [-3.091, -4.227, 9.102], [-8.135, -2.818, 9.102], [-6.183, -8.454, 9.102], [-2.115, -7.045, 9.102], [-5.206, -11.272, 9.102], [-1.139, -9.863, 9.102], [-8.298, -15.5, 9.102], [-4.23, -14.091, 9.102], [-9.274, -12.682, 9.102], [-7.322, -18.318, 9.102], [-3.254, -16.909, 9.102], [-4.068, -1.409, 9.102], [-2.278, -19.727, 9.102], [-0.57, -4.932, 9.078], [-5.613, -3.523, 9.078], [-1.546, -2.114, 9.078], [-8.705, -7.75, 9.078], [-4.637, -6.341, 9.078], [-7.728, -10.568, 9.078], [-3.661, -9.159, 9.078], [-1.708, -14.795, 9.078], [-6.752, -13.386, 9.078], [-2.685, -11.977, 9.078], [-9.844, -17.613, 9.078], [-5.776, -16.204, 9.078], [-6.59, -0.704, 9.078], [-4.8, -19.022, 9.078], [-9.193, -6.341, 7.007], [-5.125, -4.932, 7.007], [-1.058, -3.523, 7.007], [-8.217, -9.159, 7.007], [-4.149, -7.75, 7.007], [-7.24, -11.977, 7.007], [-3.173, -10.568, 7.007], [-10.332, -16.204, 7.007], [-6.264, -14.795, 7.007], [-2.196, -13.386, 7.007], [-9.356, -19.022, 7.007], [-5.288, -17.613, 7.007], [-6.101, -2.114, 7.007], [-2.034, -0.704, 7.007], [-2.603, -5.636, 7.037], [-7.647, -4.227, 7.037], [-3.58, -2.818, 7.037], [-1.627, -8.454, 7.037], [-6.671, -7.045, 7.037], [-9.762, -11.272, 7.037], [-5.695, -9.863, 7.037], [-3.742, -15.5, 7.037], [-8.786, -14.091, 7.037], [-4.718, -12.682, 7.037], [-2.766, -18.318, 7.037], [-7.81, -16.909, 7.037], [-8.623, -1.409, 7.037], [-6.834, -19.727, 7.037]]}}], "notes_on_the_results": {"notes": ["in the first cell, the atoms of the sheet's lowest plane lie from 2.35 to 2.87 Å over the contact's top plane, and the barriers are means over places that differ by up to 0.93 eV", "a bond in the sheet has changed by over 10%, so the barriers only say where the free sheet's edges would lie"]}, "run_times": ["starting structure from the learned potential PET-MAD, 2 runs (170 to 198 atoms): 142 to 211 s each on 16 vCPUs (AMD EPYC, Intel Xeon).", "r²SCAN+rVV10 relaxation in our DFT code, 2 runs (170 to 198 atoms): 1,523 to 1,647 s each on 60 vCPUs (AMD EPYC).", "r²SCAN+rVV10 single point in our DFT code, 2 runs (170 to 198 atoms): 376 to 410 s each on 60 vCPUs (AMD EPYC).", "r²SCAN+rVV10 single points on the whole and its two parts in our DFT code, 2 runs (170 to 198 atoms): 494 to 742 s each on 60 vCPUs (AMD EPYC).", "HSE06 run on the free sheet of PbI₂ for its spin–orbit shifts, without the coupling, started from r²SCAN, in our DFT code (3 atoms): 760 s on 16 vCPUs (Intel Xeon).", "HSE06 run on the free sheet of PbI₂ for its spin–orbit shifts, with the coupling, started from r²SCAN, in our DFT code (3 atoms): 3,174 s on 16 vCPUs (Intel Xeon)."]}